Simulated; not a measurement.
{"formula": "AgZnVO4", "space_group": "I-4", "property": "point defect", "of": {"defect": "Si on V's site"}, "method": {"name": "r²SCAN supercell at one k-point, searched from several starting structures in PBEsol, relaxed in VASP, given its energies by single points in our DFT code, corrected for its size, and set against HSE06's band edges", "program": "VASP 6.6.1 for the supercells' structures, with our DFT code for their energies, our DFT code for the band edges and the permittivity, and pydefect 0.10.1 for the correction", "known_error": "Twenty-four acceptors' levels were 0.26 eV from measured ones on average, and mostly too deep, and localised holes were up to 0.8 eV too deep; formation energies were 0.5 eV off for Schottky and Frenkel pairs, nearly all in halides, and a like calculation of neutral oxygen vacancies was 0.8 eV off. All those tests but the oxygen vacancies' had VASP's energies for the supercells, and not our DFT code's. The cells weren't relaxed again in our DFT code, which would usually change the energies only slightly. A capture's relaxation and emission peak are more sensitive to that."}, "notes": ["Charges from +1 to −1 were calculated, in a supercell of 56 atoms whose images lie 10.2 Å apart. There, at one mean-value k-point, away from Γ, VASP relaxed ten defect structures with PBEsol, and then, with r²SCAN, the best at each charge that the defect held. A relaxation stops, often at its first step in the second functional, once it is predicted to gain under 4 meV more in the first or 8 meV in the second, and that gain is counted. One that runs out of steps may have up to 50 meV left. The size correction (after Kumagai and Oba) uses a static permittivity of 7.2 to 9.7 by axis.", "Only the nearest neighbours are listed, so longer bonds may be left out. In such a compound of V, HSE06's gap may be too wide as well as too narrow, and the levels' depths err with it. The edges' error also passes into the formation energies of charged states, and of those with a shallow or localised carrier.", "The remaining notes are on the crystal's structure and ground state.", "r²SCAN puts Cu's and Ag's filled d levels too high, so such a compound's gap is typically 0.8 to 1.5 eV too narrow, and can close."], "caution": "Some of these results are doubtful; see the notes after them.", "structure": {"cell": {"a": 5.113, "c": 8.162}, "sites": [["Ag", "2a", 0, 0, 0], ["Zn", "2b", 0, 0, 0.5], ["V", "2c", 0, 0.5, 0.25], ["O", "8g", 0.1582, 0.2746, 0.3704]], "relaxed_in": "r²SCAN", "starting_structure": "a calculated one from the Alexandria database"}, "values": {"host_band_gap_eV": 3.77, "stable_charges": [0, -1], "further_charges_may_be_stable": true, "transition_levels": [{"charges": "0/-1", "above_valence_band_eV": 1.4, "below_conduction_band_eV": 2.37, "kind": "hole localised at the defect"}], "formation_energy_with_fermi_level_at_valence_band_top_eV": {"0": 1.25, "-1": 2.65}, "formation_energy_with_fermi_level_in_mid_gap_eV": 0.77, "growth_for_these_energies": {"chemical_potentials_from_elements_at_0_K_eV": {"Si": -7.89, "V": -7.32}, "in_equilibrium_with": ["the phases into which the crystal would decompose, in its place", "elemental Ag", "solid Ag₃VO₄ from the Materials Project", "solid Zn₃V₂O₈ from the Materials Project", "solid Zn₂SiO₄ from the Materials Project", "solid Zn₂V₂O₇ from the Materials Project"]}, "unpaired_electrons": {"0": 1, "-1": 0}, "capture_of_a_carrier": {"charge_before": 0, "captures": "electron", "zero_phonon_line_eV": 2.37, "relaxation_energy_eV": 0.8, "mean_phonon_energy_meV": 47, "huang_rhys_factor": null, "classical_barrier_to_nonradiative_capture_eV": 0.78, "emission_peak_if_radiative_eV": 1.57, "emission_width_at_300_K_eV": 0.54}}, "ground_state": {"method": "r²SCAN", "program": "our DFT code", "energy_above_hull_meV_per_atom": 19, "magnetic_order": "none"}, "notes_on_the_results": {"notes": ["Aligned by the mean electrostatic potential, HSE06's valence-band top lies 0.79 eV below r²SCAN's, and its conduction-band bottom 0.55 eV above r²SCAN's, whose gap is 2.43 eV with the supercell's settings. Unless it is said below, a deep level stays put while those edges move, so its depth changes by that edge's shift.", "The formation energies and levels are from single points in our DFT code with r²SCAN, at the same k-point, on the structures that VASP relaxed: the perfect cell's and the defect's at charges of +1, 0 and −1, and also as the trapped hole distorts it. The elements' energies are our DFT code's too, as the chemical potentials are. The structures, the spins, the orbitals that decide which states count and the relaxation that follows a capture are VASP's. So are r²SCAN's own gap and band edges above, and the energy by which the perfect crystal traps a carrier, which therefore compares only roughly with the energies here.", "At the level (0/−1) the hole is localised on a single Ag (one with 4 O neighbours). Its energy is taken from the orbital that it empties, in the distorted cell with that orbital filled, since r²SCAN would spread it out, and moves with the valence-band top from r²SCAN to HSE06. It isn't known whether the defect can turn positive, since no starting structure put a second hole into the first one's distortion.", "At a charge of −1, it has 4 O at 1.64 Å, where V had 4 O at 1.72 Å. At a charge of 0 the defect has the localised hole. 58% of its orbital is on one Ag, with 18% in all on two O nearby. The Ag's 4 bonds to O, of 2.29 to 2.39 Å, change by between −0.16 and +0.25 Å. The Ag moves 0.52 Å relative to those neighbours.", "By these energies the crystal can't form from O₂ at 1000 K and 1 bar (−1.10 eV for O), so, of the growths that its competing phases allow, the one that needs the least of that gas is taken, whether or not it is the best. These energies put the crystal 19 meV per atom above its competing phases of other formulas, which is within the functional's error, so it is taken as level with them, which narrows the chemical potentials' range or fixes them.", "At a charge of 0 the defect can capture an electron from the conduction-band bottom, which frees 2.37 eV. The atoms then move, by 7.6 amu^½ Å in mass-weighted distance, and give 0.80 eV to phonons, so the emission peaks at 1.57 eV. Of that relaxation, 0.23 eV is the correction for the cell's size, mostly for the ions' polarisation beyond it. The motion and its forces are only those within the cell. By the forces that set off that motion, the phonons' mean energy is 47 meV, and so the Huang–Rhys factor is 17. That makes the band 0.46 eV wide at half its height in the cold, and 0.54 eV at 300 K. The two states' parabolas cross 0.78 eV up, which is the classical barrier to capture without light. Any error in HSE06's gap passes into these energies. Stiff modes rule the phonons' mean energy, and far softer ones the atoms' motion, so that Huang–Rhys factor can't be trusted. The electron is taken from its band's edge, though by this method it first traps itself in this crystal, by 0.17 eV, which would lower the zero-phonon line by as much. In our tests in GaN, this method's emission peaks were 0.15 to 0.9 eV too low.", "By this method a hole also traps itself in the perfect crystal, by 0.53 eV, so no more than the rest of its depth binds it to the defect.", "With the Fermi level less than 1.12 eV below the conduction-band bottom its energy is below zero, so it would form until it had pushed the Fermi level back."]}, "run_times": {"this_property": ["Our DFT code, r²SCAN single point (7 atoms, 5×5×5 k-mesh): 8 s on 4 vCPUs (Intel Xeon).", "Our DFT code, HSE06 single point with band energies (7 atoms, 5×5×5 k-mesh, bands at 3 k-points): 27 s on 16 vCPUs (AMD EPYC).", "Our DFT code, r²SCAN single point with band energies (7 atoms, 6×6×6 k-mesh, bands at 4 k-points): 11 s on 4 vCPUs (Intel Xeon).", "Our DFT code, r²SCAN DFPT Γ-point phonons, permittivity and Born charges with their ground state (7 atoms, 128 k-points, further k-points of its own for the field's response): 17 s on 16 vCPUs (AMD EPYC).", "pydefect, finite-size charge corrections, 15 runs: 2 to 4 s each on 4 vCPUs, summing to 38 s.", "Our DFT code, r²SCAN single point, 5 runs (56 atoms, 1 k-point): from 13 s to 52 s (both of those: charged cell) on 4 vCPUs (Intel Xeon), summing to 2.5 min.", "Our DFT code, r²SCAN single point with band energies (7 atoms, 6×6×6 k-mesh, bands at 18 k-points): 21 s on 4 vCPUs (Intel Xeon).", "Its runs, timed or not, include those on the perfect crystal, and any on an element, but not those behind its hull of competing phases."]}}